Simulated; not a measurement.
{"material": "amorphous Ga₃₀As₂₁Se₄₉", "family": "selector and phase-change alloys", "design": {"base": "Se", "second": "As", "second_percent": 21, "third": "Ga", "third_percent": 30, "fourth": null, "fourth_percent": 0}, "nominal_atomic_percent": {"As": 21.0, "Ga": 30.0, "Se": 49.0}, "method": "One cell of this glass, which learned potentials quenched from the melt and DFT then relaxed. One cell's values scatter about the glass's. The melts were cooled under a load, which was chosen to bring six trial glasses near their measured densities. So fast a quench leaves more disorder than a real glass has, and the composition may really crystallise or unmix. VASP then calculated the cells in r²SCAN+rVV10 at one k-point, without spin. A learned potential proposes how the ions follow a strain or a field, and directions in which it slides are pinned. That can leave one cell's modulus a fifth too high. The moduli are Voigt's averages, an upper bound. Neighbours are counted within 0.4 Å of the sum of their covalent radii but not across four-membered rings, and their means are over the atoms. The mean bond length averages each kind of bond's median. The formation energy is from the elements' crystals and molecules, with no correction. The electrons' responses are plain r²SCAN's. The spectrum is of independent electrons on a finer mesh, with the empty bands raised by HSE06's shift. Tauc's line is fitted where α is 100,000 to 400,000 per cm. The index is at 1550 nm, from that spectrum alone. The index leaves out the defects' absorption, below the Tauc gap or under 0.25 eV in r²SCAN. A nearly gapless cell's index can be a fifth from the others'.", "check_against_measurements": {"summary": "Against measurements on chalcogenide films and glasses, this method's mean error, and its root-mean-square error in a change, were: density 3% low and 4% (32 cases, and 1 with no value); Young's modulus 14% low and 20% (32 cases); index 7% high and 11% (18 cases); dielectric constant κ 4% high and 24% (8 cases, and 2 with no value); Tauc gap 22% low and 29% (27 cases). Over amorphous materials of all sorts, they were 1% high and 2% for 50 bond lengths, and 1% high and 13% for 53 coordination numbers. Between like materials the Tauc gap did no better than predicting no change. There were too few cases to judge dielectric constant κ. No formation energy or thermal conductivity was compared.", "properties": {"density": {"bar": "met", "least_change_taken_as_resolved": "10%"}, "Young's modulus": {"bar": "missed, with an error in a change of 20%, against a bar of 13% and 44% for predicting no change", "least_change_taken_as_resolved": "22%"}, "refractive index": {"bar": "missed, with an error in a change of 11%, against a bar of 3.5% and 22% for predicting no change", "least_change_taken_as_resolved": "13%"}, "mean bond length": {"bar": "missed, with an error in a change of 2.7% among films, against a bar of 2% and 22% for predicting no change", "least_change_taken_as_resolved": "4%"}, "mean coordination number": {"bar": "missed, with an error in a change of 13% (15% among films), against a bar of 10% and 69% for predicting no change", "least_change_taken_as_resolved": "17%"}}, "failed": {"Tauc gap, between like materials": "an error in a change of 29%, against a bar of 9% and 24% for predicting no change"}}, "atoms_in_the_cell": {"As": 21, "Ga": 31, "Se": 50}, "density_g_per_cm3": 4.884, "youngs_modulus_gpa": 38.173, "mean_coordination": 3.157, "mean_bond_length_angstrom": 2.46, "formation_energy_ev_per_atom": -0.393, "bulk_modulus_gpa": 28.375, "shear_modulus_gpa": 14.961, "failures": [], "structure_from_the_learned_potential": {"cubic_cell_side_angstrom": 13.785, "positions_angstrom": {"As": [[13.484, 1.76, 7.502], [6.901, 12.037, 6.14], [1.392, 12.549, 6.391], [2.887, 2.222, 5.579], [4.357, 6.956, 5.96], [4.808, 4.932, 3.99], [8.385, 2.003, 3.274], [6.626, 6.402, 3.103], [0.759, 1.004, 5.475], [12.169, 10.583, 12.375], [10.581, 12.41, 11.36], [3.08, 8.343, 4.348], [6.407, 8.085, 4.975], [8.079, 13.648, 4.53], [1.274, 4.714, 9.156], [1.02, 2.3, 9.475], [9.901, 4.023, 1.216], [10.272, 13.614, 5.785], [3.431, 7.34, 8.225], [4.994, 9.857, 4.045], [3.175, 6.399, 2.784]], "Ga": [[2.831, 13.632, 10.689], [7.688, 9.158, 12.428], [7.287, 4.209, 10.652], [8.082, 3.134, 5.564], [1.112, 10.118, 9.761], [11.716, 9.069, 1.981], [12.044, 7.615, 7.239], [12.88, 13.419, 8.656], [9.242, 2.429, 13.288], [5.633, 7.73, 9.327], [4.142, 10.154, 12.125], [6.318, 1.594, 2.005], [13.226, 12.333, 2.971], [12.195, 4.459, 0.342], [5.407, 2.37, 12.19], [9.131, 6.276, 7.324], [0.474, 9.439, 4.019], [5.442, 9.535, 1.655], [10.062, 5.843, 12.09], [4.578, 11.179, 8.332], [0.42, 3.69, 3.478], [4.896, 2.811, 8.354], [12.257, 6.196, 3.786], [8.102, 11.159, 9.422], [0.596, 4.847, 11.607], [0.518, 10.519, 13.7], [11.314, 9.107, 10.645], [1.709, 2.867, 13.675], [11.784, 3.43, 6.719], [9.905, 0.226, 2.099], [3.453, 1.772, 3.225]], "Se": [[9.617, 3.651, 11.059], [1.859, 9.259, 11.923], [9.262, 7.834, 10.897], [6.562, 9.683, 8.172], [11.317, 0.552, 10.154], [9.881, 8.512, 6.968], [8.646, 5.37, 5.181], [7.089, 1.149, 13.491], [7.949, 13.114, 7.992], [3.314, 1.131, 12.735], [1.626, 11.73, 4.117], [4.71, 3.473, 1.933], [3.716, 4.8, 9.244], [4.097, 11.074, 0.478], [4.983, 7.106, 1.357], [12.435, 6.301, 12.451], [9.809, 1.979, 6.942], [5.496, 8.137, 11.726], [2.385, 5.064, 13.182], [11.886, 3.838, 4.36], [13.763, 5.497, 1.969], [0.316, 12.71, 0.783], [11.979, 10.516, 3.93], [4.843, 13.696, 2.803], [7.083, 5.767, 8.71], [8.551, 12.143, 2.771], [10.755, 0.58, 13.723], [10.533, 10.961, 9.273], [10.438, 7.386, 3.023], [1.772, 4.332, 5.329], [13.226, 8.266, 9.339], [11.724, 0.432, 3.737], [0.377, 8.718, 1.578], [10.563, 10.286, 0.287], [12.989, 11.728, 6.993], [8.871, 5.958, 0.312], [1.225, 1.859, 2.117], [0.675, 12.471, 10.416], [11.33, 5.329, 8.17], [7.674, 11.418, 11.734], [13.303, 2.792, 12.618], [4.652, 12.051, 10.593], [6.467, 1.957, 9.981], [7.707, 9.131, 1.022], [3.004, 1.131, 8.624], [2.614, 9.852, 7.874], [13.707, 7.356, 5.459], [5.772, 4.688, 12.38], [5.922, 2.382, 6.201], [4.683, 12.789, 6.582]]}}, "structure_relaxed_by_dft": {"cubic_cell_side_angstrom": 13.772, "positions_angstrom": {"As": [[13.469, 1.755, 7.508], [7.072, 11.881, 6.218], [1.433, 12.498, 6.358], [2.886, 2.205, 5.532], [4.245, 6.885, 6.009], [4.819, 4.9, 3.979], [8.418, 2.501, 2.982], [6.631, 6.414, 3.109], [0.752, 0.959, 5.476], [12.127, 10.536, 12.415], [10.567, 12.405, 11.426], [3.042, 8.337, 4.383], [6.335, 8.018, 5.072], [7.864, 13.614, 4.634], [1.337, 4.708, 9.05], [1.101, 2.296, 9.459], [10.004, 4.098, 1.156], [10.16, 13.558, 5.763], [3.435, 7.34, 8.331], [4.956, 9.842, 4.152], [3.139, 6.361, 2.821]], "Ga": [[2.878, 13.608, 10.651], [7.718, 9.109, 12.5], [7.315, 4.189, 10.638], [8.092, 3.037, 5.368], [1.103, 10.146, 9.728], [11.685, 9.025, 2.015], [12.053, 7.586, 7.226], [12.815, 13.408, 8.637], [9.247, 2.467, 13.27], [5.652, 7.711, 9.418], [4.125, 10.125, 12.144], [6.371, 1.661, 2.023], [13.069, 12.352, 2.977], [12.241, 4.51, 0.188], [5.43, 2.356, 12.167], [9.11, 6.269, 7.314], [0.499, 9.431, 4.015], [5.403, 9.577, 1.724], [10.081, 5.837, 12.018], [4.625, 11.109, 8.306], [0.414, 3.68, 3.403], [4.942, 2.814, 8.296], [12.242, 6.16, 3.762], [8.076, 11.134, 9.499], [0.589, 4.873, 11.499], [0.504, 10.519, 13.709], [11.31, 9.08, 10.638], [1.705, 2.854, 13.58], [11.742, 3.391, 6.686], [9.655, 0.425, 2.168], [3.43, 1.716, 3.164]], "Se": [[9.643, 3.623, 11.018], [1.833, 9.275, 11.899], [9.23, 7.837, 10.861], [6.598, 9.597, 8.234], [11.318, 0.553, 10.202], [9.891, 8.505, 7.002], [8.617, 5.36, 5.189], [7.107, 1.152, 13.45], [7.981, 13.074, 8.081], [3.339, 1.099, 12.722], [1.568, 11.78, 4.041], [4.638, 3.485, 1.918], [3.754, 4.758, 9.307], [4.043, 11.082, 0.499], [4.95, 7.144, 1.412], [12.471, 6.37, 12.29], [9.756, 1.971, 6.908], [5.491, 8.11, 11.811], [2.383, 5.06, 13.085], [11.869, 3.807, 4.324], [13.747, 5.502, 1.918], [0.203, 12.709, 0.774], [11.984, 10.459, 3.993], [4.911, 13.695, 2.787], [7.065, 5.752, 8.72], [8.486, 12.187, 2.823], [10.717, 0.612, 0.014], [10.52, 10.949, 9.298], [10.397, 7.368, 3.088], [1.795, 4.324, 5.249], [13.239, 8.261, 9.325], [11.606, 0.458, 3.743], [0.374, 8.715, 1.574], [10.51, 10.226, 0.326], [13.005, 11.683, 7.007], [8.972, 6.054, 0.279], [1.188, 1.842, 2.045], [0.689, 12.498, 10.388], [11.326, 5.312, 8.141], [7.711, 11.376, 11.827], [13.323, 2.787, 12.461], [4.669, 11.996, 10.587], [6.48, 1.949, 9.96], [7.674, 9.112, 1.111], [3.041, 1.12, 8.577], [2.632, 9.79, 7.878], [13.715, 7.31, 5.452], [5.848, 4.669, 12.41], [5.887, 2.437, 6.139], [4.791, 12.676, 6.551]]}}, "run_times": ["melt and quench on a learned NEP in LAMMPS, and an anneal on PET-MAD-S 1.6, 6 runs (98 to 102 atoms): 813 to 1,513 s each on 4 vCPUs (AMD EPYC, Intel Xeon).", "r²SCAN+rVV10 relaxation in VASP, 6 runs (98 to 102 atoms): 368 to 935 s each on 16 vCPUs (AMD EPYC, Intel Xeon).", "r²SCAN response to a field in VASP, 4 runs (98 to 102 atoms): 1,291 to 2,281 s each on 16 vCPUs (AMD EPYC, Intel Xeon).", "r²SCAN+rVV10 force constants in VASP, 4 runs (98 to 102 atoms): 375 to 735 s each on 16 vCPUs (AMD EPYC, Intel Xeon).", "r²SCAN+rVV10 elastic constants in VASP, 6 runs (98 to 102 atoms): 665 to 1,028 s each on 16 vCPUs (AMD EPYC, Intel Xeon).", "HSE06 levels in VASP, 4 runs (98 to 102 atoms): 132 to 226 s each on 16 vCPUs (AMD EPYC, Intel Xeon).", "r²SCAN optical spectrum in VASP, 4 runs (98 to 102 atoms): 337 to 435 s each on 16 vCPUs (AMD EPYC, Intel Xeon)."]}